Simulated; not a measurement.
{"series": "Guests put into the same voids of amorphous Ti₄₂Si₈N₅₀, in which only the guest changes", "guest": "Rh", "host": "amorphous Ti₄₂Si₈N₅₀", "what": "One extra Rh atom, put in turn into each cell's roomiest void and the roomiest that lies 4.5 Å or more from that, and the lowest way that was found out of the place in which it comes to rest. That can be the site of a host atom, which it has pushed away. These are single hops, often uphill or with neighbours moving too, and not a path across the film.", "method": "Plane-wave PAW DFT in our DFT code, in neutral cells at the host's own lattice, with a Gaussian smearing of 0.1 eV and no vibrational terms. r²SCAN relaxed the atoms to about 0.025 eV/Å, and ran climbing-image elastic bands to 0.06, at the one k-point (¼, ¼, ¼) and without the program's default test that a top has only one unstable direction. Its energies are single points with a search for lower electronic states, on a shifted 2×2×2 mesh, with a smooth cutoff centred on 510 eV, and are extrapolated to no smearing. PBEsol and RPBE have the same structures, scaled to the host's volume in that functional, with no relaxation or search of their own, so a very low barrier can come out negative. They start from r²SCAN's state, or for a foreign guest from V to Ni afresh, with a moment on it.", "search": "The learned potential PET-MAD-S 1.6 let the guest fall, up to six times, to any lower state that it found within 2 Å or behind a barrier under 0.3 eV. It then pulled it in up to 16 directions until it rested in a well 2 Å or more away, and relaxed up to six of those paths. r²SCAN ran up to four of the lowest. From r²SCAN's start, another learned potential then made bands to up to 32 points around the guest, and r²SCAN ran up to three of the lowest. Where r²SCAN met a lower start, both searches proposed again from there, for up to six rounds in all. r²SCAN's lowest band from the last start that moves the guest 1.8 Å or more is given, with any that ends in a well preferred.", "definitions": "The solution energy is the cell's with the guest, less the host's and that of an atom of the guest's element. Where the host relaxed to a lower state once the guest was taken out, that state is the reference (host_settled_by_eV). The barrier is the path's top over its start, and the top over the element is the sum of those two. Any settling of the glass along the path counts in its top and end. An element's reference is its crystal, relaxed in each functional: face-centred cubic Rh. A rate is (kT/h) exp(−barrier/kT), with that prefactor assumed, for a guest that is already at the start. It ignores the hop back, and so is no rate of diffusion. Neighbours lie within 0.45 Å of the sum of the two covalent radii. Charges and volumes are Bader's, and are null where the program warned of unstable basins at or beside the guest, and for Be, whose charges proved erratic. Moments are Hirshfeld's, and in a host that is otherwise no magnet a small one on the cell alone may be an artefact. atoms_near lists those within 3.6 Å of the guest, by their x, y and z from it in Å. band is at the one k-point, and gives each image's distance of the guest from its start in Å, and its energy in eV. Of the other bands, an unfinished one was usually stopped as too high, so its top is no saddle, and one to no well ends under 0.05 eV below its top. band's_warnings are the program's own codes. estimated_change_at_a_relaxed_volume_eV comes from the pressures and the bulk modulus, and isn't included in any value.", "lab_check": "This missed its check. It rests on three loose measurements of Cu's activation energy, with a mark of 25% on average. The last probably includes the energy of solution, and our mean top over the element is 58% under it. We found no value that we could use for amorphous Ta–N, Ta–Si–N, Ti–Si–N, W–N or a carbide. In 32 scored cases in metallic glasses the same barrier was on average 53% off, and too low in all. So these single hops' barriers and rates shouldn't be taken for those of long-range diffusion. No solution energy was checked.", "known_errors": "Sites differ, so in nitrides and carbides a case's mean solution energy has a standard error of about 0.24 eV (34% of its typical size), and its mean barrier one of 0.23 eV (18%). In other hosts those are 0.16 eV (26%) and 0.18 eV (16%). A missed path leaves a barrier too high, and a missed site leaves a solution energy too high and usually its barrier too low. A settling of the glass that no run exposed counts as binding, and leaves a solution energy too low. The later rounds of the search lowered the first round's top by over 0.1 eV in 161 of 791 voids. In 5% of hops the motion across the top is chiefly the host's, so the barrier of the guest's own step may differ. In 15 cases, a search twice as hard from another seed moved 90 solution energies by a mean of 0.24 eV (31% of their mean size): 22 down and 14 up by over 0.1 eV, and at worst by 2.0. It moved 88 barriers by a mean of 0.29 eV (22% of their mean size): 22 down and 24 up by over 0.1 eV, and at worst by 2.5. It moved those 15 cases' mean barriers by a mean of 0.16 eV (12% of their mean size). Going from the one k-point to the mesh moved 1309 barriers of voids and vacancies by a mean of 0.05 eV (5% of their mean size), and a 3×3×3 mesh then moved 16 voids' barriers by a mean of 0.02 eV (1% of their mean size). VASP's r²SCAN, on the same structures, differed from 23 barriers by a mean of 0.005 eV (0.5% of their mean size). The test of a top's order left 13 voids' barriers unchanged, 12 of them in metallic glasses. Three more, in trial cells of nitrides, gave no comparison, as the repeat found a lower start. No larger cell was tried.", "the_host": {"cells": "3 periodic cells with no surface, chosen from four or five for a low energy and no strong Bragg peak, though so small a cell can be partly ordered or demixed. Learned potentials quenched them from the melt (NEP89, under 1 GPa, at about 100 and 400 K/ps; PET-MAD-S 1.6 at about 200 K/ps), with springs to keep hot anions from pairing. The learned PET-MAD-S 1.6 annealed each briefly and kept whichever of 560 or more local disturbances, swaps of unlike atoms among them, lowered it, and r²SCAN relaxed it to about zero stress. Such a glass can still settle further, and a deposited film can be more porous, less pure or crystalline.", "atoms_in_a_cell": {"N": 60, "Si": 10, "Ti": 50}, "in_r²SCAN_without_spin": {"density_g_cm3": 4.37, "one_cell's_rough_bulk_modulus_GPa": 180, "states_at_the_Fermi_level_per_eV_and_atom": 0.34, "mean_Bader_charges_e": {"N": -1.82, "Si": 1.97, "Ti": 1.79}}}, "over_the_voids": {"solution_energy_eV": {"count": 6, "mean": {"PBEsol": 0.17, "RPBE": 0.48}, "r²SCAN's_range": [-1.18], "r²SCAN's_standard_error": 0.34, "methods'_agreement_beyond_0.05_eV": {"on_each_member's_sign": {"agree": 5, "disagree": 1}, "on_each_pair's_order": {"agree": 14, "disagree": 1}}}, "barrier_eV": {"count": 6, "mean": {"r²SCAN": 0.94, "PBEsol": 0.94, "RPBE": 0.87}, "r²SCAN's_range": [1.24], "r²SCAN's_standard_error": 0.1, "methods'_agreement_beyond_0.05_eV": {"on_each_member's_sign": {"agree": 6, "disagree": 0}, "on_each_pair's_order": {"agree": 10, "disagree": 0, "too_close_to_tell": 5}}}, "top_over_the_element_eV": {"count": 6, "mean": {"r²SCAN": 1.15, "PBEsol": 1.12}, "r²SCAN's_range": [-0.28, 2.1], "r²SCAN's_standard_error": 0.35, "methods'_agreement_beyond_0.05_eV": {"on_each_member's_sign": {"agree": 5, "disagree": 0, "too_close_to_tell": 1}, "on_each_pair's_order": {"agree": 15, "disagree": 0}}}}, "voids": [{"cell": 1, "barrier_eV": {"PBEsol": 0.71, "RPBE": 0.51}, "end_over_start_eV": {"PBEsol": 0.61, "RPBE": 0.39}, "log10_of_the_hop's_rate_per_s": {"100 °C": {"r²SCAN": 4.1, "PBEsol": 3.3, "RPBE": 6.0, "spread": 2.7}, "400 °C": {"r²SCAN": 8.3, "PBEsol": 7.8, "RPBE": 9.3, "spread": 1.5}}, "in_r²SCAN": {"start's_distance_from_the_void_Å": 1.5, "at_the_start": {"neighbours": {"N": {"count": 3, "shortest_Å": 2.02, "mean_Å": 2.24}, "Si": {"count": 1, "shortest_Å": 2.65, "mean_Å": 2.65}, "Ti": {"count": 6, "shortest_Å": 2.62, "mean_Å": 2.82}}, "charge_e": -0.12, "volume_Å³": 19.4, "moment_μB": 0.0, "atoms_near": "N -0.58 1.89 0.42; N 0.97 -1.67 -0.93; N -1.15 -1.42 1.80; Ti -0.42 -2.57 0.29; N 2.40 1.02 -0.40; Si 2.26 -0.46 -1.31; Ti -2.13 1.43 -0.74; N -1.90 -0.33 -1.93; Ti -0.13 -0.75 -2.66; Ti -1.50 1.02 2.24; Ti -2.65 -1.08 0.35; Ti 1.20 2.85 0.28; N -3.27 0.80 0.78; N 0.15 1.43 3.30"}, "host_atoms_displaced_over_1_Å_at_the_start": {}, "rise_in_the_cell's_pressure_on_insertion_GPa": 0.85, "estimated_change_at_a_relaxed_volume_eV": {"solution_energy": -0.02, "barrier": -0.04}, "at_the_top": {"neighbours": {"N": {"count": 2, "shortest_Å": 2.07, "mean_Å": 2.13}, "Ti": {"count": 5, "shortest_Å": 2.27, "mean_Å": 2.74}}, "charge_e": -0.23, "volume_Å³": 19.3, "moment_μB": 0.0, "cell's_moment_μB": 0.4}, "moving_most_across_the_top": "the guest", "at_the_end": {"neighbours": {"N": {"count": 2, "shortest_Å": 2.08, "mean_Å": 2.09}, "Si": {"count": 1, "shortest_Å": 2.84, "mean_Å": 2.84}, "Ti": {"count": 6, "shortest_Å": 2.32, "mean_Å": 2.76}}, "charge_e": -0.29, "volume_Å³": 19.1, "moment_μB": 0.0, "cell's_moment_μB": 0.4}, "jump_Å": 2.17, "neighbours_left_behind": 6, "other_atoms_that_moved_over_1_Å": [], "band": [[0.0, 0.0], [0.5, 0.08], [0.8, 0.09], [0.9, 0.08], [0.9, 0.22], [1.3, 0.53], [1.7, 0.67], [2.2, 0.6]], "other_bands'_tops_eV": ["1.07", "1.07 (unfinished)", "1.48 (unfinished)", "2.35 (unfinished)"], "proposed_paths_that_gave_no_band": 1, "moved_with_spin": false, "rise_in_the_cell's_pressure_from_start_to_top_GPa": 0.76}}, {"cell": 1, "barrier_eV": {"r²SCAN": 1.22, "PBEsol": 1.21, "RPBE": 1.22}, "end_over_start_eV": {"r²SCAN": 0.55, "PBEsol": 0.55, "RPBE": 0.52}, "log10_of_the_hop's_rate_per_s": {"100 °C": {"r²SCAN": -3.6, "PBEsol": -3.4, "RPBE": -3.6, "spread": 0.2}, "400 °C": {"r²SCAN": 4.0, "PBEsol": 4.1, "RPBE": 4.0, "spread": 0.1}}, "in_r²SCAN": {"start's_distance_from_the_void_Å": 0.9, "at_the_start": {"neighbours": {"N": {"count": 2, "shortest_Å": 2.18, "mean_Å": 2.21}, "Si": {"count": 2, "shortest_Å": 2.27, "mean_Å": 2.49}, "Ti": {"count": 7, "shortest_Å": 2.64, "mean_Å": 3.03}}, "charge_e": -0.87, "volume_Å³": 20.2, "moment_μB": 0.0, "cell's_moment_μB": 0.2}, "host_atoms_displaced_over_1_Å_at_the_start": {"N": 1, "Ti": 3}, "rise_in_the_cell's_pressure_on_insertion_GPa": -0.08, "estimated_change_at_a_relaxed_volume_eV": {"solution_energy": 0.0, "barrier": 0.0}, "at_the_top": {"neighbours": {"N": {"count": 2, "shortest_Å": 2.18, "mean_Å": 2.36}, "Ti": {"count": 7, "shortest_Å": 2.44, "mean_Å": 2.84}}, "charge_e": -0.4, "volume_Å³": 19.3, "moment_μB": 0.0, "cell's_moment_μB": 0.2, "atoms_near": "N -1.27 0.34 -1.74; Ti -0.50 1.74 1.62; Ti -0.41 -2.39 0.52; N 0.68 -2.15 -1.16; Ti -2.72 -0.32 -0.16; Ti -0.83 -1.47 -2.24; N 1.34 -1.85 1.65; N -0.11 2.83 0.02; Ti -1.70 2.26 -1.16; Ti 1.59 -0.15 2.71; N 1.80 1.62 -2.07; Si -1.23 -0.60 2.88; Ti 2.46 -2.07 -0.10; N -2.13 -2.33 -0.64; N -2.82 1.53 0.39; N -1.53 -2.20 2.20; Ti 0.23 1.20 -3.26; Si 3.12 1.33 1.14"}, "moving_most_across_the_top": "the guest", "at_the_end": {"neighbours": {"N": {"count": 2, "shortest_Å": 2.39, "mean_Å": 2.46}, "Si": {"count": 1, "shortest_Å": 2.38, "mean_Å": 2.38}, "Ti": {"count": 6, "shortest_Å": 2.45, "mean_Å": 2.82}}, "charge_e": -0.78, "volume_Å³": 21.0, "moment_μB": 0.0}, "jump_Å": 1.81, "neighbours_left_behind": 6, "other_atoms_that_moved_over_1_Å": ["Ti 1.3", "N 1.0"], "band": [[0.0, 0.0], [0.0, 0.06], [0.1, 0.2], [0.1, -0.02], [0.8, 1.04], [1.3, 1.12], [1.4, 1.23], [1.6, 0.87], [1.7, 0.52], [1.8, 0.52], [1.8, 0.56]], "band's_warnings": ["neb_end_point"], "other_bands'_tops_eV": ["2.82 (unfinished)", "2.96 (unfinished)", "3.29 (unfinished)", "2.20 (unfinished)"], "moved_with_spin": false, "rise_in_the_cell's_pressure_from_start_to_top_GPa": -0.21}}, {"cell": 2, "solution_energy_eV": {"r²SCAN": -1.18, "PBEsol": -1.48, "RPBE": -0.76}, "barrier_eV": {"r²SCAN": 0.9, "PBEsol": 0.96, "RPBE": 0.77}, "top_over_the_element_eV": {"r²SCAN": -0.28, "PBEsol": -0.52, "RPBE": 0.01}, "end_over_start_eV": {"PBEsol": 0.71, "RPBE": 0.55}, "log10_of_the_hop's_rate_per_s": {"100 °C": {"r²SCAN": 0.8, "PBEsol": -0.1, "RPBE": 2.5, "spread": 2.6}, "400 °C": {"r²SCAN": 6.4, "PBEsol": 6.0, "RPBE": 7.4, "spread": 1.4}}, "in_r²SCAN": {"start's_distance_from_the_void_Å": 2.0, "at_the_start": {"neighbours": {"N": {"count": 2, "shortest_Å": 1.99, "mean_Å": 2.1}, "Si": {"count": 1, "shortest_Å": 2.25, "mean_Å": 2.25}, "Ti": {"count": 7, "shortest_Å": 2.53, "mean_Å": 2.96}}, "charge_e": -0.81, "volume_Å³": 21.9, "moment_μB": 0.0, "atoms_near": "N 0.12 -1.37 1.45; N -2.09 -0.26 -0.65; Si 0.45 2.03 -0.84; Ti 1.07 -0.21 -2.28; Ti -1.93 -1.67 1.08; Ti 2.09 -0.79 1.78; Ti 0.62 -2.84 -0.03; N 0.38 -2.05 -2.04; Ti -1.56 -1.71 -1.87; Ti 1.70 2.12 1.71; N -1.06 2.64 -1.48; Si 3.17 -0.94 -0.46; N 0.97 3.18 0.30; N 1.43 1.86 -2.39; Ti -2.53 1.30 -1.98; N -1.50 -3.17 -0.25"}, "host_atoms_displaced_over_1_Å_at_the_start": {"N": 2, "Ti": 1}, "rise_in_the_cell's_pressure_on_insertion_GPa": -0.12, "estimated_change_at_a_relaxed_volume_eV": {"solution_energy": 0.0, "barrier": 0.0}, "at_the_top": {"neighbours": {"N": {"count": 3, "shortest_Å": 2.06, "mean_Å": 2.2}, "Si": {"count": 1, "shortest_Å": 2.4, "mean_Å": 2.4}, "Ti": {"count": 7, "shortest_Å": 2.68, "mean_Å": 2.93}}, "charge_e": -0.37, "volume_Å³": 19.1, "moment_μB": 0.0}, "moving_most_across_the_top": "the guest", "at_the_end": {"neighbours": {"N": {"count": 2, "shortest_Å": 2.04, "mean_Å": 2.04}, "Si": {"count": 1, "shortest_Å": 2.4, "mean_Å": 2.4}, "Ti": {"count": 6, "shortest_Å": 2.59, "mean_Å": 2.78}}, "charge_e": -0.35, "volume_Å³": 19.4, "moment_μB": 0.0}, "jump_Å": 2.76, "neighbours_left_behind": 7, "other_atoms_that_moved_over_1_Å": [], "band": [[0.0, 0.0], [0.5, 0.44], [1.2, 0.41], [1.5, 0.16], [1.6, 0.44], [1.7, 0.45], [1.9, 0.51], [2.1, 0.54], [2.5, 0.86], [2.7, 0.78], [2.8, 0.61]], "other_bands'_tops_eV": ["0.98", "1.46 (unfinished)", "1.46 (unfinished)", "1.73 (unfinished)"], "moved_with_spin": false, "rise_in_the_cell's_pressure_from_start_to_top_GPa": 0.41}}, {"cell": 2, "solution_energy_eV": {"r²SCAN": 0.86, "RPBE": 1.04}, "barrier_eV": {"r²SCAN": 1.24, "PBEsol": 1.32, "RPBE": 1.19}, "top_over_the_element_eV": {"r²SCAN": 2.1, "PBEsol": 2.17, "RPBE": 2.22}, "end_over_start_eV": {"r²SCAN": -2.82, "PBEsol": -3.03, "RPBE": -2.56}, "log10_of_the_hop's_rate_per_s": {"100 °C": {"r²SCAN": -3.9, "PBEsol": -4.9, "RPBE": -3.1, "spread": 1.8}, "400 °C": {"r²SCAN": 3.8, "PBEsol": 3.3, "RPBE": 4.3, "spread": 1.0}}, "in_r²SCAN": {"start's_distance_from_the_void_Å": 0.9, "at_the_start": {"neighbours": {"N": {"count": 2, "shortest_Å": 2.13, "mean_Å": 2.13}, "Si": {"count": 1, "shortest_Å": 2.77, "mean_Å": 2.77}, "Ti": {"count": 7, "shortest_Å": 2.45, "mean_Å": 2.75}}, "charge_e": -0.34, "volume_Å³": 17.4, "moment_μB": 0.0, "atoms_near": "N 1.90 -0.96 0.11; N -1.99 0.21 -0.73; Ti -1.72 0.78 1.56; Ti 0.65 -2.26 -0.99; Ti -1.00 -0.39 -2.35; Ti 1.78 -0.08 2.03; N 0.02 1.06 2.54; Si 2.70 0.47 -0.38; Ti -0.55 -2.15 1.89; N 2.32 1.61 0.88; N -0.20 2.89 -0.70; Ti -2.60 -1.54 -0.13; N 0.87 -0.90 -2.77; Ti -1.87 2.06 -1.26; N -1.33 -2.49 -1.36; N -2.35 -1.11 1.80; N -0.39 1.43 -2.86; N 2.41 1.29 -1.90; Si 1.26 0.84 -3.18; N 0.45 -3.48 0.67"}, "host_atoms_displaced_over_1_Å_at_the_start": {}, "rise_in_the_cell's_pressure_on_insertion_GPa": 0.86, "estimated_change_at_a_relaxed_volume_eV": {"solution_energy": -0.02, "barrier": -0.02}, "at_the_top": {"neighbours": {"N": {"count": 3, "shortest_Å": 2.09, "mean_Å": 2.31}, "Ti": {"count": 7, "shortest_Å": 2.34, "mean_Å": 2.63}}, "charge_e": -0.69, "volume_Å³": 18.9, "moment_μB": 0.0}, "moving_most_across_the_top": "the guest", "at_the_end": {"neighbours": {"N": {"count": 2, "shortest_Å": 1.97, "mean_Å": 1.99}, "Ti": {"count": 8, "shortest_Å": 2.68, "mean_Å": 2.88}}, "charge_e": -0.52, "volume_Å³": 22.8, "moment_μB": 0.0}, "jump_Å": 2.23, "neighbours_left_behind": 4, "other_atoms_that_moved_over_1_Å": ["Ti 2.3", "N 1.9", "Ti 1.5", "N 1.3", "Si 1.2"], "band": [[0.0, 0.0], [0.3, 0.29], [0.9, 1.19], [1.3, 1.06], [1.6, 0.57], [1.9, 0.03], [1.8, -0.38], [2.2, -0.92], [2.3, -1.36], [2.2, -2.04], [2.2, -2.77]], "other_bands'_tops_eV": ["1.81 (unfinished)", "1.96 (unfinished)", "1.36 (unfinished)", "1.36 (unfinished)", "2.17 (unfinished)"], "moved_with_spin": false, "rise_in_the_cell's_pressure_from_start_to_top_GPa": 0.48}}, {"cell": 3, "barrier_eV": {"RPBE": 0.77}, "end_over_start_eV": {"PBEsol": 0.54, "RPBE": 0.59}, "log10_of_the_hop's_rate_per_s": {"100 °C": {"r²SCAN": 1.3, "PBEsol": 2.3, "RPBE": 2.5, "spread": 1.2}, "400 °C": {"r²SCAN": 6.7, "PBEsol": 7.3, "RPBE": 7.4, "spread": 0.7}}, "in_r²SCAN": {"start's_distance_from_the_void_Å": 1.5, "at_the_start": {"neighbours": {"N": {"count": 2, "shortest_Å": 2.04, "mean_Å": 2.11}, "Ti": {"count": 7, "shortest_Å": 2.51, "mean_Å": 2.83}}, "charge_e": -0.4, "volume_Å³": 20.2, "moment_μB": 0.0}, "host_atoms_displaced_over_1_Å_at_the_start": {}, "rise_in_the_cell's_pressure_on_insertion_GPa": 0.47, "estimated_change_at_a_relaxed_volume_eV": {"solution_energy": -0.01, "barrier": 0.0}, "at_the_top": {"neighbours": {"N": {"count": 3, "shortest_Å": 2.08, "mean_Å": 2.34}, "Si": {"count": 1, "shortest_Å": 2.85, "mean_Å": 2.85}, "Ti": {"count": 7, "shortest_Å": 2.65, "mean_Å": 2.89}}, "charge_e": -0.34, "volume_Å³": 19.1, "moment_μB": 0.0}, "moving_most_across_the_top": "the guest", "at_the_end": {"neighbours": {"N": {"count": 3, "shortest_Å": 2.03, "mean_Å": 2.08}, "Ti": {"count": 8, "shortest_Å": 2.54, "mean_Å": 2.85}}, "charge_e": -0.14, "volume_Å³": 17.3, "moment_μB": 0.0}, "jump_Å": 2.27, "neighbours_left_behind": 5, "other_atoms_that_moved_over_1_Å": ["N 1.1"], "band": [[0.0, 0.0], [0.5, 0.36], [0.9, 0.63], [1.5, 0.84], [1.8, 0.74], [2.2, 0.71], [2.3, 0.65]], "other_bands'_tops_eV": ["0.84", "2.25 (unfinished)", "2.69 (unfinished)"], "moved_with_spin": false, "rise_in_the_cell's_pressure_from_start_to_top_GPa": -0.21}}, {"cell": 3, "barrier_eV": {"PBEsol": 0.68, "RPBE": 0.77}, "end_over_start_eV": {"PBEsol": 0.48, "RPBE": 0.66}, "log10_of_the_hop's_rate_per_s": {"100 °C": {"r²SCAN": 2.3, "PBEsol": 3.7, "RPBE": 2.4, "spread": 1.4}, "400 °C": {"r²SCAN": 7.3, "PBEsol": 8.0, "RPBE": 7.4, "spread": 0.7}}, "in_r²SCAN": {"start's_distance_from_the_void_Å": 1.1, "at_the_start": {"neighbours": {"N": {"count": 2, "shortest_Å": 2.12, "mean_Å": 2.18}, "Si": {"count": 1, "shortest_Å": 2.28, "mean_Å": 2.28}, "Ti": {"count": 7, "shortest_Å": 2.45, "mean_Å": 2.93}}, "charge_e": -1.04, "volume_Å³": 23.2, "moment_μB": 0.0, "cell's_moment_μB": 0.5}, "host_atoms_displaced_over_1_Å_at_the_start": {"N": 1}, "rise_in_the_cell's_pressure_on_insertion_GPa": 1.48, "estimated_change_at_a_relaxed_volume_eV": {"solution_energy": -0.06, "barrier": 0.03}, "at_the_top": {"neighbours": {"N": {"count": 3, "shortest_Å": 2.15, "mean_Å": 2.21}, "Si": {"count": 2, "shortest_Å": 2.24, "mean_Å": 2.47}, "Ti": {"count": 7, "shortest_Å": 2.51, "mean_Å": 3.01}}, "charge_e": -0.81, "volume_Å³": 20.5, "moment_μB": 0.0, "cell's_moment_μB": 0.7}, "moving_most_across_the_top": "the guest", "at_the_end": {"neighbours": {"N": {"count": 3, "shortest_Å": 2.02, "mean_Å": 2.09}, "Si": {"count": 2, "shortest_Å": 2.32, "mean_Å": 2.47}, "Ti": {"count": 6, "shortest_Å": 2.48, "mean_Å": 2.86}}, "charge_e": -0.52, "volume_Å³": 18.8, "moment_μB": 0.0, "cell's_moment_μB": 0.6}, "jump_Å": 2.1, "neighbours_left_behind": 6, "other_atoms_that_moved_over_1_Å": ["N 1.5"], "band": [[0.0, 0.0], [0.7, 0.07], [1.3, 0.09], [1.4, 0.39], [1.3, 0.29], [1.2, 0.71], [1.7, 0.75], [2.1, 0.67]], "other_bands'_tops_eV": ["1.20", "1.20 (unfinished)", "1.44 (unfinished)", "1.82 (unfinished)", "2.35 (unfinished)"], "moved_with_spin": false, "rise_in_the_cell's_pressure_from_start_to_top_GPa": -0.58}}], "run_times": ["a search for paths on the learned potential PET-MAD-S 1.6 (121 atoms): 6,587 s on 16 vCPUs (AMD EPYC).", "r²SCAN relaxations and elastic bands in our DFT code, for a guest in a void, 16 runs (121 atoms): 18 to 85 s each on one H200.", "searches for saddles and their ends with a learned potential, and not DFT, 7 runs (121 atoms): 68 to 148 s each on one shared H100.", "searches for lower electronic states, and single points in r²SCAN, PBEsol and RPBE, in our DFT code, 8 runs (120 to 121 atoms): 40 to 143 s each on one H200.", "a search for paths on the learned potential PET-MAD-S 1.6, 3 runs (121 atoms): 1,434 to 3,109 s each on 4 vCPUs (AMD EPYC, Intel Xeon).", "r²SCAN relaxation of an element's crystal in our DFT code (1 atoms): 9 s on 8 vCPUs (AMD EPYC).", "PBEsol relaxation of an element's crystal in our DFT code (1 atoms): 7 s on 8 vCPUs (AMD EPYC).", "RPBE relaxation of an element's crystal in our DFT code (1 atoms): 9 s on 8 vCPUs (AMD EPYC).", "searches for lower electronic states, and single points in r²SCAN, PBEsol and RPBE, in our DFT code (120 atoms): 41 s on one H100."]}